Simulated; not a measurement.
{"formula": "Pd6B", "space_group": "C2/c", "property": "Bader charges", "method": {"name": "r²SCAN, with Bader's analysis of the density", "program": "our DFT code", "known_error": "In our tests on over 100 crystals, our DFT code's and VASP's mean charges of an element differed by 0.01 e in the median, and by about 0.3 e at most, in perchlorates, where our DFT code's match a calculation with all the electrons."}, "notes": ["A Bader charge is not an oxidation state: in a salt it's usually smaller, and in an alloy it also counts how the atoms share the space.", "Our own script averages the atoms' charges, and gives any maximum of the density on a bond between two like atoms of a non-metal or metalloid to those atoms.", "Electrons between the atoms, as in an electride, count as an atom's unless the density has a maximum there."], "values": {"mean_charges_e": {"Pd": -0.08, "B": 0.47}, "mean_basin_volumes_Å3": {"Pd": 15.5, "B": 5.3}}, "structure": {"cell": {"a": 4.942, "b": 8.535, "c": 9.442, "beta": 99.8}, "sites": [["Pd", "8f", 0.1171, 0.0823, 0.1226], ["Pd", "8f", 0.1278, 0.4122, 0.1221], ["Pd", "8f", 0.1285, 0.2469, 0.6224], ["B", "4e", 0, 0.5818, 0.25]], "relaxed_in": "r²SCAN", "starting_structure": "a calculated one from the Materials Project"}, "ground_state": {"method": "r²SCAN", "program": "our DFT code", "energy_above_hull_meV_per_atom": 0, "magnetic_order": "none"}, "run_times": {"this_property": ["Our DFT code, r²SCAN single point with Bader charges (14 atoms, 500 k-points): 24 s on 16 vCPUs (AMD EPYC)."]}}